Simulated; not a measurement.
{"formula": "Y2CoCuAl4", "space_group": "Amm2", "property": "plasma frequency and Fermi velocity", "method": {"name": "r²SCAN", "program": "The DFT code and BoltzTraP2 26.3.1", "known_error": "In our tests on 28 metals, its plasma frequencies missed the measured ones by 13% in the median and were mostly too high, most of all in the magnets Fe and FeSn, at 1.7 and 2.6 times the measured."}, "notes": ["BoltzTraP2 interpolated the bands from 630 irreducible k-points. The sums over the Fermi surface are at 300 K, without spin–orbit coupling. The plasma frequency is Drude's, unscreened. All electrons are taken to have one mean free path λ, which isn't calculated. Correlations that make electrons heavier are left out.", "The remaining notes are on the crystal's structure and ground state.", "r²SCAN puts the magnetic metals Cr, Fe and Co too low in energy beside many of their compounds, so one that has been made can seem unstable, most of all where that element is among its competing phases."], "values": {"plasma_frequency_eV": 3.58, "rms_fermi_velocity_1e5_m_per_s": 4.61, "resistivity_times_mean_free_path_1e-16_ohm_m2": 19.3, "lowest_plasma_frequency_eV": 2.5, "highest_plasma_frequency_eV": 4.58, "resistivity_times_mean_free_path_along_best_axis_1e-16_ohm_m2": 11.9, "resistivity_times_mean_free_path_along_worst_axis_1e-16_ohm_m2": 37.6}, "structure": {"cell": {"a": 6.873, "b": 4.043, "c": 10.32}, "sites": [["Y", "2a", 0, 0, 0], ["Y", "2b", 0.5, 0, 0.1213], ["Co", "2a", 0, 0, 0.2731], ["Cu", "2b", 0.5, 0, 0.8424], ["Al", "4c", 0.189, 0, 0.719], ["Al", "4c", 0.301, 0, 0.4]], "relaxed_in": "r²SCAN", "starting_structure": "a calculated one from the Open Quantum Materials Database"}, "ground_state": {"method": "r²SCAN", "program": "dft", "energy_above_hull_meV_per_atom": 14, "magnetic_order": "none"}, "notes_on_the_results": {"notes": ["The plasma frequency is 4.58 eV along b, 3.34 along c and 2.50 along a, with a root mean square of 3.58. On their own k-mesh, these sums have 0.41 states per eV and atom at the Fermi level.", "The resistivity times λ is 11.9 × 10⁻¹⁶ Ω m² along b, 22.0 along c and 37.6 along a, with a harmonic mean of 19.3."]}, "run_times": {"this_property": ["r²SCAN single point with band energies (8 atoms, 320 k-points, bands at 102 k-points): 29 s on 4 vCPUs (AMD EPYC).", "r²SCAN single point with band energies, 4 runs (8 atoms, 320 k-points): from 10 s (bands at 264 k-points) to 15 s (bands at 630 k-points) on 16 vCPUs (AMD EPYC), summing to 53 s.", "BoltzTraP2, band interpolation and Boltzmann transport, 3 runs (8 atoms, 5 bands): from 3 s (102 irreducible k-points) to 5 s (630 irreducible k-points) on 4 vCPUs (AMD EPYC), summing to 12 s.", "Together these used 17 vCPU-minutes."]}}